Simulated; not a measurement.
{"formula": "Rh6In2N", "space_group": "Fm-3m", "property": "relaxed structure and formation energy", "method": {"name": "r²SCAN", "program": "dft", "known_error": "On alloys and other crystals with few anions or none in our tests, it missed measured formation enthalpies by 0.05 eV per atom and volumes by 1.5% on average. Its competing phases and elements may have used any of our builds. Put on one zero, their energies agreed within 0.13 meV per atom in nine of ten, but about one magnetic run in fifty ended in another state."}, "notes": ["A learned potential took the relaxation's first steps, and DFT finished it. No distortion of lower symmetry was looked for, except any that an order of spins or orbitals brings, so the crystal may be unstable against one.", "The hull is built from a list of measured and predicted phases of these elements, in the same method. Most of those were relaxed by a learned potential and then loosely by DFT, which in a few left the potential's cell as it was.", "In our tests the cohesive energies of 22 transition metals missed by 0.4 eV per atom on average, and a compound carries its elements' errors in proportion.", "The states at the Fermi level are averaged over about 0.1 eV.", "The formation energy is relative to fcc Rh, tetragonal In and N₂ molecules.", "Our list of phases has no other structure of this formula, so none was compared."], "values": {"formation_energy_eV_per_atom": -0.221, "energy_above_hull_meV_per_atom": 10, "cohesive_energy_eV_per_atom": 4.91, "band_gap_eV": 0.0, "states_at_fermi_level_per_eV_per_atom": 0.72, "unenhanced_sommerfeld_coefficient_mJ_per_K2_per_mol_of_atoms": 1.7, "density_g_per_cm3": 11.21, "volume_Å3_per_atom": 14.17, "magnetic_order": "none", "dimensions_of_bonding": 3, "is_polar": false, "nearest_neighbours_Å": {"Rh–N": 2.03, "Rh–In": 2.83}, "neighbours": {"Rh": "1 N at 2.03 Å, 8 Rh (4 at 2.78 and 4 at 2.87 Å) and 4 In at 2.83 Å", "In": "12 Rh at 2.83 Å [cuboctahedron]", "N": "6 Rh at 2.03 Å [NRh₆ octahedron]"}, "shortest_distances_of_other_pairs_Å": {"In–In": 4.0}, "lowest_mixture_of_other_formulas": [{"formula": "RhIn", "space_group": "Pm-3m", "share_of_atoms": 0.444, "formation_energy_eV_per_atom": -0.515, "structure_is_from": "the Materials Project"}, {"formula": "Rh", "share_of_atoms": 0.444}, {"formula": "N2", "space_group": "Pa-3", "share_of_atoms": 0.111, "formation_energy_eV_per_atom": -0.016, "structure_is_from": "the Materials Project"}], "energy_above_that_mixture_meV_per_atom": 10}, "structure": {"cell": {"a": 7.99}, "sites": [["Rh", "24e", 0.2543, 0, 0], ["In", "8c", 0.25, 0.25, 0.25], ["N", "4a", 0, 0, 0]], "relaxed_in": "r²SCAN", "before_relaxation": {"source": "a calculated one from the Alexandria database", "space_group": "Fm-3m", "cell": {"a": 8.083}, "sites": [["Rh", "24e", 0.2542, 0, 0], ["In", "8c", 0.25, 0.25, 0.25], ["N", "4a", 0, 0, 0]]}}, "notes_on_the_results": {"notes": ["No lower state came from starting with parallel or opposed spins."]}, "run_times": {"relaxation_and_ground_state": ["The learned potential PET-MAD, first guess at the structure, which DFT may not use (9 atoms): 13 s on 4 vCPUs (AMD EPYC).", "r²SCAN single point, 10 runs (9 atoms): from 6 s (7×7×7 k-mesh, light settings) to 20 s (7×7×7 k-mesh, spin-polarised, light settings) on 4 vCPUs (AMD EPYC), summing to 1.7 min.", "r²SCAN single point, 3 runs (18 atoms, spin-polarised, light settings): from 9 s (216 k-points) to 12 s (256 k-points) on 16 vCPUs (AMD EPYC), summing to 32 s.", "r²SCAN relaxation (9 atoms, 7×7×7 k-mesh, 4 steps): 10 s on 4 vCPUs (AMD EPYC).", "r²SCAN single point with band energies (9 atoms, 7×7×7 k-mesh, bands at 72 k-points): 12 s on 4 vCPUs (AMD EPYC).", "Together these used 18 vCPU-minutes."]}}